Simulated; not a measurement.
{"formula": "Co5(P2O7)4", "space_group": "P-1", "property": "electric field gradients and quadrupole couplings", "method": {"name": "r²SCAN+U (U = 2.3 eV on Co)", "program": "dft", "known_error": "In our tests on 74 crystals, none a known magnet or with a U, 83 quadrupole couplings lay typically 10% from the measured ones, but small ones can be far off, and in four salts with nearly degenerate d orbitals Fe's Mössbauer splittings were mostly 1.6 to 3 times too large."}, "notes": ["The gradients are for atoms at rest. Vzz is the tensor's principal value of largest size. A coupling is the size of eQVzz/h, for the isotope's tabulated quadrupole moment Q (Stone, IAEA, INDC(NDS)-0833, 2021). A site's number counts its element's sites in the structure's order.", "The gradients are those of the magnetic state, whose order, uneven filling of the orbitals or slight distortion can give a site a gradient or an asymmetry that the structure's symmetry forbids. Where it makes a site's atoms differ, the largest is given. An NQR line leaves out the hyperfine field of that order, which would split it.", "The remaining notes are on the crystal's structure and ground state.", "In our tests on oxides, the gap in r²SCAN with a U missed measured ones by 0.5 eV on average, and was about as often too wide as too narrow.", "r²SCAN+U can choose the wrong magnetic order, or give one to a crystal that really has none."], "caution": "Some of these results are doubtful; see the notes after them.", "structure": {"cell": {"a": 7.488, "b": 7.659, "c": 10.105, "alpha": 70.15, "beta": 86.65, "gamma": 87.07}, "sites": [["Co", "1a", 0, 0, 0], ["Co", "2i", 0.2419, 0.387, 0.3848], ["Co", "2i", 0.2569, 0.3379, 0.9404], ["P", "2i", 0.0508, 0.2591, 0.6885], ["P", "2i", 0.1816, 0.0557, 0.2612], ["P", "2i", 0.3439, 0.7168, 0.9843], ["P", "2i", 0.3408, 0.6965, 0.6992], ["O", "2i", 0.0148, 0.9246, 0.3281], ["O", "2i", 0.1256, 0.1955, 0.8373], ["O", "2i", 0.1083, 0.6075, 0.3219], ["O", "2i", 0.1557, 0.2041, 0.3298], ["O", "2i", 0.1319, 0.1475, 0.1022], ["O", "2i", 0.1972, 0.8418, 1.0157], ["O", "2i", 0.1992, 0.3301, 0.5781], ["O", "2i", 0.2119, 0.5395, 0.7757], ["O", "2i", 0.2654, 0.8422, 0.5767], ["O", "2i", 0.2927, 0.5144, 0.0398], ["O", "2i", 0.354, 0.9499, 0.2767], ["O", "2i", 0.3817, 0.7829, 0.8198], ["O", "2i", 0.4794, 0.3925, 0.3313], ["O", "2i", 0.5134, 0.7537, 0.0478]], "relaxed_in": "r²SCAN+U (U = 2.3 eV on Co)", "starting_structure": "a calculated one from the Alexandria database"}, "values": {"sites": {"Co1": {"Vzz_1e21_V_per_m2": 11.7, "asymmetry": 0.16, "Vzz_axis": "towards a neighbouring O", "isotope": "59Co", "quadrupole_coupling_size_MHz": 119, "highest_NQR_line_MHz": 25.4}, "Co2": {"Vzz_1e21_V_per_m2": 14.2, "asymmetry": 0.12, "Vzz_axis": "at 45° to its shortest bond (to O)", "isotope": "59Co", "quadrupole_coupling_size_MHz": 144, "highest_NQR_line_MHz": 30.8}, "Co3": {"Vzz_1e21_V_per_m2": 17.7, "asymmetry": 0.19, "Vzz_axis": "at 23° to its shortest bond (to O)", "isotope": "59Co", "quadrupole_coupling_size_MHz": 179, "highest_NQR_line_MHz": 38.3}, "P1": {"Vzz_1e21_V_per_m2": 3.73, "asymmetry": 0.36}, "P2": {"Vzz_1e21_V_per_m2": -6.09, "asymmetry": 0.75}, "P3": {"Vzz_1e21_V_per_m2": 3.64, "asymmetry": 0.42}, "P4": {"Vzz_1e21_V_per_m2": -6.34, "asymmetry": 0.93}, "O1": {"Vzz_1e21_V_per_m2": 13.6, "asymmetry": 0.39, "isotope": "17O", "quadrupole_coupling_size_MHz": 8.42, "highest_NQR_line_MHz": 2.46}, "O2": {"Vzz_1e21_V_per_m2": 8.97, "asymmetry": 0.71, "isotope": "17O", "quadrupole_coupling_size_MHz": 5.55, "highest_NQR_line_MHz": 1.54}, "O3": {"Vzz_1e21_V_per_m2": 10.9, "asymmetry": 0.21, "isotope": "17O", "quadrupole_coupling_size_MHz": 6.75, "highest_NQR_line_MHz": 2.01}, "O4": {"Vzz_1e21_V_per_m2": 10.0, "asymmetry": 0.33, "isotope": "17O", "quadrupole_coupling_size_MHz": 6.22, "highest_NQR_line_MHz": 1.83}, "O5": {"Vzz_1e21_V_per_m2": 8.25, "asymmetry": 0.74, "isotope": "17O", "quadrupole_coupling_size_MHz": 5.11, "highest_NQR_line_MHz": 1.41}, "O6": {"Vzz_1e21_V_per_m2": 10.3, "asymmetry": 0.12, "isotope": "17O", "quadrupole_coupling_size_MHz": 6.4, "highest_NQR_line_MHz": 1.91}, "O7": {"Vzz_1e21_V_per_m2": 9.99, "asymmetry": 0.24, "isotope": "17O", "quadrupole_coupling_size_MHz": 6.19, "highest_NQR_line_MHz": 1.83}, "O8": {"Vzz_1e21_V_per_m2": 9.28, "asymmetry": 0.64, "isotope": "17O", "quadrupole_coupling_size_MHz": 5.74, "highest_NQR_line_MHz": 1.61}, "O9": {"Vzz_1e21_V_per_m2": -5.8, "asymmetry": 0.83, "isotope": "17O", "quadrupole_coupling_size_MHz": 3.59, "highest_NQR_line_MHz": 0.977}, "O10": {"Vzz_1e21_V_per_m2": 9.16, "asymmetry": 0.28, "isotope": "17O", "quadrupole_coupling_size_MHz": 5.67, "highest_NQR_line_MHz": 1.68}, "O11": {"Vzz_1e21_V_per_m2": -6.25, "asymmetry": 0.63, "isotope": "17O", "quadrupole_coupling_size_MHz": 3.87, "highest_NQR_line_MHz": 1.09}, "O12": {"Vzz_1e21_V_per_m2": 13.6, "asymmetry": 0.22, "isotope": "17O", "quadrupole_coupling_size_MHz": 8.41, "highest_NQR_line_MHz": 2.5}, "O13": {"Vzz_1e21_V_per_m2": 10.1, "asymmetry": 0.26, "isotope": "17O", "quadrupole_coupling_size_MHz": 6.24, "highest_NQR_line_MHz": 1.85}, "O14": {"Vzz_1e21_V_per_m2": 9.47, "asymmetry": 0.2, "isotope": "17O", "quadrupole_coupling_size_MHz": 5.86, "highest_NQR_line_MHz": 1.74}}}, "ground_state": {"method": "r²SCAN+U", "program": "dft", "energy_above_hull_meV_per_atom": 128, "magnetic_order": "antiferromagnetic", "kind_of_order_is_decided_in_this_method": false}, "notes_on_the_results": {"notes": ["By Löwdin's projections, Co1's d orbitals hold 6.84 electrons, and dxy + dx²−y² − (dxz + dyz)/2 − dz² is +0.69, with z along the axis of Vzz; Co2's d orbitals hold 6.84 electrons, and dxy + dx²−y² − (dxz + dyz)/2 − dz² is +0.58, with z along the axis of Vzz; Co3's d orbitals hold 6.86 electrons, and dxy + dx²−y² − (dxz + dyz)/2 − dz² is +0.66, with z along the axis of Vzz. These counts move charge from anions to cations, so they compare only between sites with like neighbours, and to about 0.03 electron. A positive imbalance makes Vzz more positive, but uneven p orbitals, which aren't counted, often outweigh it.", "Where the asymmetry is near 1, Vzz's sign and axis say little.", "The remaining notes are on the crystal's structure and ground state.", "The electrons with a U may settle in several states, and this is the lowest that a search found in this cell."]}, "run_times": {"this_property": ["r²SCAN+U single point with electric field gradients (82 atoms, 96 k-points, spin-polarised): 7.3 min on 32 vCPUs (AMD EPYC).", "r²SCAN+U single point (82 atoms, 96 k-points, spin-polarised): 11 min on 32 vCPUs (AMD EPYC).", "Together these used 9.9 vCPU-hours."]}}